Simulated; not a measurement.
{"title": "The resistivity that dilute Cu adds to Rh", "method": "Plane-wave PAW DFT in our DFT code, at 570 eV with a Fermi–Dirac smearing of 0.1 eV. In a small cell of 64 sites, r²SCAN relaxed each defect from one or more shaken starts with no symmetry, and the lowest end was searched for lower electronic and magnetic states in each functional but LAK, which is run without spin, and only where r²SCAN finds no moment. A moment that gains under 0.01 eV is dropped. That form, and up to two within 0.2 eV of it, were then relaxed with their symmetry held in a large cell of 216 sites at the crystal's own lattice, which chose between them. The resistivity is that of a lone defect in the infinite metal, to all orders in the large cell's self-consistent potential (on 4×4×4 k-points), and is averaged over its equivalent sites and orientations. One at.% is one defect for each 100 of the crystal's atoms. PBEsol, RPBE and LAK take the same structure, scaled to their own volume of the crystal. It's the cold, dilute limit, with no phonons, clusters or Kondo effect, and with no spin–orbit coupling unless that is named.", "our tests": "In our r²SCAN tests on about ten symmetric defects in six good metals, a denser mesh or a smearing of 0.04 eV changed the resistivity by at most 2%, and a cell of half the size by at most 4% (or 5% for one very weak scatterer). On 28 impurities' places, about twice as many fresh starts of the same kinds found nothing lower by more than about 0.01 eV, but other kinds of start often did. The functionals' spread is no bound on the error. Where H, B, C, N, O, F, P, S, Cl or Ar stands for a host atom, it was also searched from farther off that site. That found a lower form or pair at about one site in five, as their records say. Other guests had that search only in a few roomy hosts. About 600 of the searched sites also had a wider search in VASP, which led to a still lower form or pair at about 4% of them, so some of the rest probably have one too.", "lab check": "This method passed its lab check on elemental metals. The main method differed from the measured residual resistivities of 67 solutes and vacancies, in 12 elemental metals, by 30% on average, where our limit for passing is 35%. The 6 vacancies were off by a factor of 1.6 on average (5 too high), and the 12 solutes in cobalt by a factor of 1.6 on average (11 too low). The worst was a magnetic solute, too low by a factor of 4.9 in r²SCAN, but within a quarter in three other functionals. The main method differed from 6 less certain values, among them Ru's only two, by a factor of 2.3 on average. We found no measurement for Rh, Ir or a compound.", "host": {"formula": "Rh", "structure": "fcc", "space group": "Fm-3m (225)", "a, b and c in r²SCAN, Å": [3.802, 3.802, 3.802]}, "defects": [{"defect": "Cu on the Rh site", "the added resistivity in the dilute limit, in µΩ·cm per at.%, as a mean over directions": {"r²SCAN": 2.53, "PBEsol": 2.52, "RPBE": 2.55, "LAK": 2.54}, "the methods' range, as % of their mean": 1, "that resistivity from the small cell, in r²SCAN": {"relaxed": 2.52, "with the host's atoms left on their sites": 2.51}, "the relaxed defect, in r²SCAN": {"nearest atoms' distances from it, Å (and those of their sites in the perfect crystal)": ["12 Rh at 2.68 (2.69)"], "largest move of a host atom, Å": 0.01, "swelling of the crystal at a fixed number of sites, Å³, from the stress": -1.6, "Bader charge, e": 0.24}, "search": {"starts": 1}}], "series": ["The resistivity of Cu in place of an atom in conductors for wiring", "The resistivity of foreign atoms on the Rh site of Rh"], "structures, in r²SCAN": {"crystal": {"primitive vectors, Å": [[0.0, 1.9011, 1.9011], [1.9011, 0.0, 1.9011], [1.9011, 1.9011, 0.0]], "atoms, Å": ["Rh 0 0 0"], "supercell, in primitive vectors": [[6, 0, 0], [0, 6, 0], [0, 0, 6]]}, "Cu on the Rh site": {"place in the crystal, Å": [0.0, 0.0, 0.0], "nearest atoms, from there": ["Cu 0 0 0", "Rh 1.896 1.896 0", "Rh -1.896 -1.896 0", "Rh 1.896 0 1.896", "Rh 0 -1.896 1.896", "Rh -1.896 0 -1.896", "Rh 0 1.896 -1.896", "Rh 0 1.896 1.896", "Rh -1.896 0 1.896", "Rh -1.896 1.896 0", "Rh 0 -1.896 -1.896", "Rh 1.896 0 -1.896", "Rh 1.896 -1.896 0", "Rh 0 0 3.793", "Rh 0 3.793 0", "Rh -3.793 0 0", "Rh 3.793 0 0", "Rh 0 -3.793 0", "Rh 0 0 -3.793"]}}, "run_times": ["r²SCAN relaxation of the perfect crystal in our DFT code (1 atoms): 4 s on 8 vCPUs (AMD EPYC).", "r²SCAN relaxations from several starts, without symmetry, in our DFT code (64 atoms): 846 s on 16 vCPUs (AMD EPYC).", "r²SCAN search for lower electronic states in our DFT code (64 atoms): 526 s on 16 vCPUs (AMD EPYC).", "PBEsol stresses of the perfect crystal, for its volume, in our DFT code (1 atoms): 6 s on 8 vCPUs (AMD EPYC).", "PBEsol search for lower electronic states in our DFT code (64 atoms): 209 s on 16 vCPUs (AMD EPYC).", "RPBE stresses of the perfect crystal, for its volume, in our DFT code (1 atoms): 6 s on 8 vCPUs (AMD EPYC).", "RPBE search for lower electronic states in our DFT code (64 atoms): 199 s on 16 vCPUs (AMD EPYC).", "r²SCAN relaxation in our DFT code (216 atoms): 123 s on 16 vCPUs (AMD EPYC).", "r²SCAN residual resistivity in our DFT code, 3 runs (64 to 216 atoms): 50 to 478 s each on 16 vCPUs (AMD EPYC).", "PBEsol residual resistivity in our DFT code (216 atoms): 356 s on 16 vCPUs (AMD EPYC).", "RPBE residual resistivity in our DFT code (216 atoms): 401 s on 16 vCPUs (AMD EPYC).", "LAK stresses of the perfect crystal, for its volume, in our DFT code (1 atoms): 7 s on 8 vCPUs (AMD EPYC).", "LAK residual resistivity in our DFT code (216 atoms): 486 s on 16 vCPUs (AMD EPYC).", "r²SCAN single point on the perfect supercell in our DFT code, 2 runs (64 to 216 atoms): 8 to 53 s each on 16 vCPUs (AMD EPYC).", "PBEsol single point on the perfect supercell in our DFT code (216 atoms): 42 s on 16 vCPUs (AMD EPYC).", "RPBE single point on the perfect supercell in our DFT code (216 atoms): 40 s on 16 vCPUs (AMD EPYC).", "r²SCAN stresses of the perfect crystal, for its volume, in our DFT code (1 atoms): 9 s on 8 vCPUs (AMD EPYC)."]}